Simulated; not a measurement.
{"formula": "Ti3Rh4Au", "space_group": "P4/mmm", "property": "electric field gradients and quadrupole couplings", "method": {"name": "r²SCAN", "program": "dft", "known_error": "These runs use's own PAW data, which differ from the ground state's."}, "notes": ["The gradients are for atoms at rest. Vzz is the tensor's principal value of largest size. A coupling is the size of eQVzz/h, for the isotope's tabulated quadrupole moment Q (Stone, IAEA, INDC(NDS)-0833, 2021). A site's number counts its element's sites in the structure's order.", "Spin–orbit coupling is left out, which can move the gradients at and beside Au. In our tests it moved some heavy elements' by next to nothing, and Bi's in Bi₂Se₃ by over half."], "caution": "Some of these results are doubtful; see the notes after them.", "values": {"sites": {"Ti1": {"Vzz_1e21_V_per_m2": 0.54, "asymmetry": 0.0, "isotope": "49Ti", "quadrupole_coupling_size_MHz": 3.25, "highest_NQR_line_MHz": 0.697}, "Ti2": {"Vzz_1e21_V_per_m2": -0.92, "asymmetry": 0.0, "isotope": "49Ti", "quadrupole_coupling_size_MHz": 5.51, "highest_NQR_line_MHz": 1.18}, "Ti3": {"Vzz_1e21_V_per_m2": 2.72, "asymmetry": 0.0, "isotope": "49Ti", "quadrupole_coupling_size_MHz": 16.3, "highest_NQR_line_MHz": 3.48}, "Rh": {"Vzz_1e21_V_per_m2": 4.24, "asymmetry": 0.33}, "Au": {"Vzz_1e21_V_per_m2": -2.78, "asymmetry": 0.0, "Vzz_axis": "along c", "isotope": "197Au", "quadrupole_coupling_size_MHz": 36.7, "highest_NQR_line_MHz": 18.4}}}, "structure": {"cell": {"a": 4.226, "c": 6.68}, "sites": [["Ti", "1a", 0, 0, 0], ["Ti", "1b", 0, 0, 0.5], ["Ti", "1c", 0.5, 0.5, 0], ["Rh", "4i", 0, 0.5, 0.2253], ["Au", "1d", 0.5, 0.5, 0.5]], "relaxed_in": "r²SCAN", "starting_structure": "a calculated one from the Alexandria database"}, "ground_state": {"method": "r²SCAN", "program": "dft", "energy_above_hull_meV_per_atom": 59, "magnetic_order": "none"}, "notes_on_the_results": {"notes": ["By Löwdin's projections in the DFT code, Au's d orbitals hold 9.63 electrons, and dxy + dx²−y² − (dxz + dyz)/2 − dz² is 0.00, with z along the axis of Vzz. These counts move charge from anions to cations, so they compare only between sites with like neighbours, and to about 0.03 electron. A positive imbalance makes Vzz more positive, but uneven p orbitals, which aren't counted, often outweigh it.", "The gradient at Au is less sure than the known error says. Those of linear gold(I) were 11 to 38% too small, and those of square-planar gold(III) up to 1.9 mm/s off, most of all where the measured one is near zero.", "At Ti1, Ti2, Ti3 and Rh, a coarser mesh of k-points may change the gradient by up to a quarter, or by 0.04 × 10²¹ V/m² where it is small.", "The remaining notes are on the crystal's structure and ground state.", "Another structure of this formula, one built by analogy with a form of LiTi₃Rh₄, in space group R-3m, lies 38 meV per atom below the crystal."]}, "run_times": {"this_property": ["r²SCAN single point with electric field gradients (8 atoms, 3,200 k-points): 78 s on 4 vCPUs (Intel Xeon).", "r²SCAN single point with electric field gradients on a coarser k-mesh as a check (8 atoms, 1,536 k-points): 25 s on 4 vCPUs (Intel Xeon).", "r²SCAN single point (8 atoms, 720 k-points): 24 s on 4 vCPUs (AMD EPYC).", "Together these used 8.5 vCPU-minutes."]}}